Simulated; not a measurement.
{"formula": "HfRh3Zn2", "space_group": "P-3m1", "property": "phonon-limited electrical resistivity", "method": {"name": "Harmonic phonons and their coupling to the electrons by linear response in r²SCAN, without spin–orbit coupling, and then the Boltzmann equation, whose result our own script scales to the converged plasma energy", "program": "dft", "known_error": "In our tests it gave 0.35 to 1.6 times the measured resistivities of 37 compounds, and typically 0.85 times."}, "notes": ["The mesh of phonons stands for a supercell 13 Å wide. The electrons' smearing of 0.4 eV, with which the phonons were calculated, can hide a weak charge-density wave. For the sums over the Fermi surface, the phonons and their coupling were interpolated onto a much denser mesh.", "The resistivity that is given without an axis is the inverse of the conductivity's mean over directions, the mean free path is a mean too, and the plasma energy a root mean square.", "The wire is a square one along the best of three directions at right angles, whose walls scatter every electron diffusely. Wires in other directions may differ: in our two tests on cubic metals, they gave up to 7% more in NiAl, and about twice as much in ReO₃.", "In our tests on 20 superconductors, λ in r²SCAN was typically 1.5 times the value inferred from experiment."], "caution": "Some of these results are doubtful; see the notes after them.", "values": {"resistivity_300K_microohm_cm": 10, "resistivity_by_axis_300K_microohm_cm": {"a": 9.4, "c": 13}, "resistivity_rise_300K_percent_per_K": 0.36, "resistivity_77K_microohm_cm": 1.7, "resistivity_of_8nm_wire_along_best_of_three_axes_300K_microohm_cm": 28, "current_weighted_mean_free_path_300K_nm": 19, "drude_lifetime_300K_fs": 28, "electronic_thermal_conductivity_by_wiedemann_franz_300K_W_per_m_K": 71, "plasma_energy_eV": 4.1, "plasma_energy_by_axis_eV": {"a": 4.3, "c": 3.5}, "root_mean_square_fermi_speed_1e6_m_per_s": 0.55, "states_of_both_spins_at_fermi_level_per_eV_per_atom": 0.3, "electron_phonon_coupling_lambda": 0.14, "transport_electron_phonon_coupling": 0.16, "phonon_energy_below_which_half_of_the_transport_coupling_lies_meV": 16, "phonon_energy_below_which_half_of_the_resistivity_at_77K_lies_meV": 15}, "structure": {"cell": {"a": 4.357, "c": 5.284}, "sites": [["Hf", "1a", 0, 0, 0], ["Rh", "1b", 0, 0, 0.5], ["Rh", "2d", "1/3", "2/3", 0.1804], ["Zn", "2d", "1/3", "2/3", 0.6691]], "relaxed_in": "r²SCAN", "starting_structure": "a calculated one from the Alexandria database"}, "ground_state": {"method": "r²SCAN", "program": "dft", "energy_above_hull_meV_per_atom": 4, "magnetic_order": "none"}, "notes_on_the_results": {"notes": ["In μΩ cm, the resistivity is 1207 times the transport coupling, λ_tr, over the square of the plasma energy in eV, times 0.96 for how fully 300 K excites the phonons, and times 0.92 for the rest: the current favours the states that scatter least, and the bands change within kT of the Fermi level. The rise with temperature and the value at 77 K are by Ziman's formula, which at 77 K lay 10 to 80% above the full Boltzmann equation in our tests.", "The mean free path isn't scaled to the converged plasma energy, and its convergence with the mesh for the Fermi surface wasn't checked. With an eighth of the points on the mesh for the Fermi surface, the resistivity comes out within 1%, and the wire's differs by under 1%. The full mesh's density of states is within 3% of the converged one. The phonons' own mesh wasn't refined. At q = (0.5, 0, 0) and q = (0.5, 0, 0.5) in the reciprocal axes of the cell that is given, where a distortion would double the primitive cell, the phonons are merely interpolated, so an instability there could be missed."]}, "run_times": {"this_property": ["r²SCAN single point, 2 runs (6 atoms): 5 s (135 k-points) and 13 s (1,152 k-points) on 4 vCPUs (Intel Xeon).", "r²SCAN relaxation (6 atoms, 525 k-points, 4 steps): 20 s on 4 vCPUs (Intel Xeon).", "r²SCAN DFPT electron–phonon coupling with its ground state, Boltzmann resistivity and Eliashberg equations (6 atoms, 486 k-points, 18-point q-mesh, 9,216-point fine k- and q-mesh): 27 min on 60 vCPUs (Intel Xeon).", "Together these used 27 vCPU-hours."]}}